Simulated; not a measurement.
{"formula": "BiCdF6", "space_group": "P-31c", "property": "orbital make-up of the electronic states", "method": {"name": "r²SCAN, with Löwdin's projections of the states", "program": "our DFT code", "known_error": "In our tests on 61 crystals, our DFT code and VASP agreed within 0.05 eV on a centre and 1 point on a share nine times in ten, but another choice of orbitals often changes a share by 10 to 60% of itself, and typically moves a centre by 0.1 eV, or by 0.3 for an early metal's d and 0.7 for a metal's p."}, "notes": ["Our DFT code projects the states on free atoms' orbitals, made orthogonal by Löwdin's method, and our own script averages over energy, so counts and shares are approximate.", "A shell's centre is the mean energy of the middle 80% of its filled states, over all its element's atoms, and its marks are the means around their 10% and 90% points. Its count includes its share of the bonds, so a formally empty shell has one too.", "What a shell has below the lowest energy that is counted, as in the 2s bands of N, O and F, is left out, so its count can be short.", "In our tests against measurement (in arXiv:1505.05245 and arXiv:2007.11150), r²SCAN put the d states of Zn and Cd 1.6 to 3.2 eV too high.", "Energies are from the valence-band top, and states are counted down to −12 eV, or −17 for Bi 6s and Cd 4d. A shell may have gaps between its marks, so its centre is a mean and needn't be a level. Weight in a distant band can pull a mark far out, and the centre too.", "The shares of the highest filled and the lowest empty state are means over any states that are degenerate with them. Those within 0.3 eV can differ, since a flatter band nearby can outweigh that state.", "The rest of the states lies in shells that aren't named, such as most elements' outer s, or in no orbital, as between the atoms. Most metals' empty p shells aren't projected on, so their neighbours' counts and shares take in part of that weight.", "These states are calculated without spin–orbit coupling, which would split Bi 6p.", "The remaining notes are on the crystal's structure and ground state.", "r²SCAN can choose the wrong magnetic order, or give one to a crystal that really has none."], "caution": "The crystal's structure or ground state is in some doubt; see the notes after the results.", "structure": {"cell": {"a": 5.387, "c": 10.511}, "sites": [["Bi", "2b", 0, 0, 0], ["Cd", "2c", "1/3", "2/3", 0.25], ["F", "12i", 0.0222, 0.3294, 0.1209]], "relaxed_in": "r²SCAN", "starting_structure": "a calculated one from the Alexandria database"}, "values": {"filled_shells": {"Bi 6s": {"electrons_per_atom": 1.5, "centre_eV": -8.23, "lower_mark_eV": -10.2, "upper_mark_eV": -0.4}, "Bi 6p": {"electrons_per_atom": 0.9, "centre_eV": -5.08, "lower_mark_eV": -6.7, "upper_mark_eV": -3.6}, "Cd 4d": {"electrons_per_atom": 9.9, "centre_eV": -6.45, "lower_mark_eV": -7.2, "upper_mark_eV": -3.8}, "F 2p": {"electrons_per_atom": 5.6, "centre_eV": -3.59, "lower_mark_eV": -5.9, "upper_mark_eV": -2.6}}, "shares_within_0.3_eV_of_the_valence_band_top_percent": {"F 2p": 62, "Bi 6s": 33, "Cd 4d": 3, "the rest": 3}, "shares_within_0.3_eV_of_the_conduction_band_bottom_percent": {"F 2p": 61, "Bi 6s": 33, "Cd 4d": 2, "the rest": 4}, "shares_of_the_highest_filled_state_percent": {"F 2p": 62, "Bi 6s": 32, "Cd 4d": 4, "the rest": 2}, "shares_of_the_lowest_empty_state_percent": {"F 2p": 60, "Bi 6s": 34, "Cd 4d": 1, "the rest": 5}}, "ground_state": {"method": "r²SCAN", "program": "our DFT code", "energy_above_hull_meV_per_atom": 73, "magnetic_order": "antiferromagnetic", "kind_of_order_is_decided_in_this_method": false}, "notes_on_the_results": {"notes": ["The remaining notes are on the crystal's structure and ground state.", "The magnetic order is undecided, since the lowest states are too close to rank with confidence.", "The ground state's band edges weren't searched for again with spin–orbit coupling, so its gap with that may be too wide.", "In r²SCAN, a gap as narrow as this crystal's is often half the real one, or less.", "By the formula's charges, its Bi has a partly filled s shell, so in the real crystal those ions may split into two valences, and have no moments. In our tests the lowest forms of BaBiO₃, SrBiO₃ and BiO₂ had two Bi sites and no moments."]}, "run_times": {"this_property": ["Our DFT code, r²SCAN single point with density of states (32 atoms, 112 k-points, 396-point k-mesh for the density of states, spin-polarised): 3.2 min on 16 vCPUs (Intel Xeon)."]}}